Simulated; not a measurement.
{"material": "amorphous Zr₀.₆Si₀.₄O₁.₂₂N₀.₅₂ on GaN", "family": "amorphous insulators on GaN and silicon carbide", "design": {"channel": "GaN", "host": "Zr", "guest": "Si", "share": 0.4, "nitrogen": 0.3}, "what": "one periodic stack of amorphous Zr₀.₆Si₀.₄O₁.₂₂N₀.₅₂ and GaN(0001), with two interfaces", "formula": "Ga120Zr25H18N144O57Si17", "method": "Quenched from the melt with the learned potential PET-MAD, and partly relaxed in r²SCAN with the channel's inner planes held. The barriers use this stack's line-up, HSE06 edges for the channel, and dielectric-dependent PBE0 edges for the vibrating glass. The channel is two mirrored halves, whose backs are capped with hydrogen and face each other across a gap.", "check_against_measurements": {"summary": "Barriers for holes were compared with 18 photoemission values from three groups, mostly of simple oxides on GaN. A change of insulator within one group's values was 0.63 eV off, against 1.03 eV for predicting no change, but among the metal oxides alone it was hardly better than predicting no change. Barriers for electrons failed the same check (1.6 eV off, no better than no change), and oxynitrides, the interface's own dipole and the other properties are unchecked.", "properties": {"barrier for holes": {"bar": "missed, with an error in a change of 0.63 eV, where 0.5 was allowed and predicting no change gives 1.03", "least_change_taken_as_resolved": "0.65 eV"}}, "failed": {"barrier for electrons": "an error in a change of 1.63 eV, against a bar of 0.50 and 1.60 for predicting no change"}}, "known_limit": "Against 12 measured cases on GaN and SiC, ten of this method's conduction edges were within about 0.8 eV, as often high as low. MgO's was about 3 eV too low, and that of an oxide of Al and Ti 1.5 eV too high. So a change in the barrier for electrons between insulators was no better than predicting none.", "caveats": ["By our own rule, a cell is partly crystallised if its cations' strongest Bragg peak is over half a perfect crystal's. Glassy ones have 0.15 to 0.4 of it, and some lie between.", "The hybrid's gaps of these glasses can miss those of real films by about 2 eV either way. Silica's is 9.9 eV against a measured 8.9 (Afanas'ev and Stesmans, 2000), and MgO's barriers on GaN are 2.3 eV for holes and 0.1 for electrons, against a measured 1.2 and 2.8 (Supardan and colleagues, 2019)."], "against_photoemission": "This very pair wasn't compared. In the check's ZrO₂ on GaN, the insulator's conduction edge over the channel's valence edge is 0.32 eV below one group's measured value, and the barrier for holes is 0.75 eV above one group's measured value. Nitrogen moves the valence edge, and this design may miss by another amount.", "quench_ps": 13.8, "partly_crystallised": false, "strongest_bragg_peak_of_the_cations": 0.215, "barriers_ev": {"electrons": 1.191, "holes": 0.597}, "r2scan_gap_at_one_k_point_ev": 1.912, "largest_force_left_ev_angstrom": 0.087, "structure_from_learned_potential": {"lattice_angstrom": [[9.567, 5.524, 0.0], [-9.567, 5.524, 0.0], [0.0, 0.0, 46.219]], "sites_fractional": [["Ga", 0.0019, 0.5012, 0.6045], ["Ga", 0.1658, 0.8275, 0.6037], ["Ga", 0.0065, 0.9977, 0.606], ["Ga", 0.1602, 0.3298, 0.6097], ["Ga", 0.3379, 0.6661, 0.6075], ["Ga", 0.336, 0.1644, 0.6077], ["Ga", 0.4967, 0.4918, 0.6075], ["Ga", 0.6672, 0.8361, 0.6067], ["Ga", 0.501, 0.9977, 0.6038], ["Ga", 0.6654, 0.3282, 0.6102], ["Ga", 0.8227, 0.6611, 0.6088], ["Ga", 0.8337, 0.1669, 0.6041], ["N", 0.1705, 0.6638, 0.5919], ["N", 0.3327, 0.9976, 0.5923], ["N", 0.1697, 0.1681, 0.5942], ["N", 0.3301, 0.494, 0.5943], ["N", 0.5008, 0.8309, 0.5919], ["N", 0.5019, 0.3289, 0.5937], ["N", 0.6602, 0.6638, 0.5934], ["N", 0.8388, 0.9999, 0.593], ["N", 0.6672, 0.1677, 0.5918], ["N", 0.8302, 0.4985, 0.595], ["N", 0.9938, 0.8255, 0.5935], ["N", 0.0008, 0.3334, 0.5919], ["Ga", 0.1678, 0.666, 0.5501], ["Ga", 0.3337, 0.0006, 0.5503], ["Ga", 0.1677, 0.168, 0.5514], ["Ga", 0.3327, 0.4988, 0.5517], ["Ga", 0.5, 0.8324, 0.5503], ["Ga", 0.5007, 0.3327, 0.5514], ["Ga", 0.6655, 0.666, 0.5512], ["Ga", 0.8339, 0.9997, 0.5506], ["Ga", 0.6669, 0.168, 0.5503], ["Ga", 0.8318, 0.4994, 0.5516], ["Ga", 0.9981, 0.8317, 0.5508], ["Ga", 0.0011, 0.3334, 0.5503], ["N", 0.0, 0.5, 0.537], ["N", 0.1667, 0.8333, 0.537], ["N", 0.0, 0.0, 0.537], ["N", 0.1667, 0.3333, 0.537], ["N", 0.3333, 0.6667, 0.537], ["N", 0.3333, 0.1667, 0.537], ["N", 0.5, 0.5, 0.537], ["N", 0.6667, 0.8333, 0.537], ["N", 0.5, 0.0, 0.537], ["N", 0.6667, 0.3333, 0.537], ["N", 0.8333, 0.6667, 0.537], ["N", 0.8333, 0.1667, 0.537], ["Ga", 0.0, 0.5, 0.4947], ["Ga", 0.1667, 0.8333, 0.4947], ["Ga", 0.0, 0.0, 0.4947], ["Ga", 0.1667, 0.3333, 0.4947], ["Ga", 0.3333, 0.6667, 0.4947], ["Ga", 0.3333, 0.1667, 0.4947], ["Ga", 0.5, 0.5, 0.4947], ["Ga", 0.6667, 0.8333, 0.4947], ["Ga", 0.5, 0.0, 0.4947], ["Ga", 0.6667, 0.3333, 0.4947], ["Ga", 0.8333, 0.6667, 0.4947], ["Ga", 0.8333, 0.1667, 0.4947], ["N", 0.1667, 0.6667, 0.4808], ["N", 0.3333, 1.0, 0.4808], ["N", 0.1667, 0.1667, 0.4808], ["N", 0.3333, 0.5, 0.4808], ["N", 0.5, 0.8333, 0.4808], ["N", 0.5, 0.3333, 0.4808], ["N", 0.6667, 0.6667, 0.4808], ["N", 0.8333, 1.0, 0.4808], ["N", 0.6667, 0.1667, 0.4808], ["N", 0.8333, 0.5, 0.4808], ["N", 0.0, 0.8333, 0.4808], ["N", 1.0, 0.3333, 0.4808], ["Ga", 0.1667, 0.6667, 0.4385], ["Ga", 0.3333, 1.0, 0.4385], ["Ga", 0.1667, 0.1667, 0.4385], ["Ga", 0.3333, 0.5, 0.4385], ["Ga", 0.5, 0.8333, 0.4385], ["Ga", 0.5, 0.3333, 0.4385], ["Ga", 0.6667, 0.6667, 0.4385], ["Ga", 0.8333, 1.0, 0.4385], ["Ga", 0.6667, 0.1667, 0.4385], ["Ga", 0.8333, 0.5, 0.4385], ["Ga", 0.0, 0.8333, 0.4385], ["Ga", 1.0, 0.3333, 0.4385], ["N", 0.0, 0.5, 0.4246], ["N", 0.1667, 0.8333, 0.4246], ["N", 0.0, 0.0, 0.4246], ["N", 0.1667, 0.3333, 0.4246], ["N", 0.3333, 0.6667, 0.4246], ["N", 0.3333, 0.1667, 0.4246], ["N", 0.5, 0.5, 0.4246], ["N", 0.6667, 0.8333, 0.4246], ["N", 0.5, 0.0, 0.4246], ["N", 0.6667, 0.3333, 0.4246], ["N", 0.8333, 0.6667, 0.4246], ["N", 0.8333, 0.1667, 0.4246], ["Ga", 0.0, 0.5, 0.3823], ["Ga", 0.1667, 0.8333, 0.3823], ["Ga", 0.0, 0.0, 0.3823], ["Ga", 0.1667, 0.3333, 0.3823], ["Ga", 0.3333, 0.6667, 0.3823], ["Ga", 0.3333, 0.1667, 0.3823], ["Ga", 0.5, 0.5, 0.3823], ["Ga", 0.6667, 0.8333, 0.3823], ["Ga", 0.5, 0.0, 0.3823], ["Ga", 0.6667, 0.3333, 0.3823], ["Ga", 0.8333, 0.6667, 0.3823], ["Ga", 0.8333, 0.1667, 0.3823], ["N", 0.1667, 0.6667, 0.3684], ["N", 0.3333, 1.0, 0.3684], ["N", 0.1667, 0.1667, 0.3684], ["N", 0.3333, 0.5, 0.3684], ["N", 0.5, 0.8333, 0.3684], ["N", 0.5, 0.3333, 0.3684], ["N", 0.6667, 0.6667, 0.3684], ["N", 0.8333, 1.0, 0.3684], ["N", 0.6667, 0.1667, 0.3684], ["N", 0.8333, 0.5, 0.3684], ["N", 0.0, 0.8333, 0.3684], ["N", 1.0, 0.3333, 0.3684], ["H", 0.3333, 1.0, 0.3464], ["H", 0.1667, 0.1667, 0.3464], ["H", 0.3333, 0.5, 0.3464], ["H", 0.5, 0.8333, 0.3464], ["H", 0.6667, 0.6667, 0.3464], ["H", 0.6667, 0.1667, 0.3464], ["H", 0.8333, 0.5, 0.3464], ["H", 0.0, 0.8333, 0.3464], ["H", 1.0, 0.3333, 0.3464], ["Ga", 0.0075, 0.5014, 0.9987], ["Ga", 0.1728, 0.8349, 0.999], ["Ga", 0.004, 0.9988, 0.0021], ["Ga", 0.1674, 0.3271, 0.9991], ["Ga", 0.3408, 0.6662, 0.0025], ["Ga", 0.3514, 0.1726, 0.0034], ["Ga", 0.5047, 0.502, 0.0012], ["Ga", 0.6722, 0.8322, 0.9992], ["Ga", 0.5045, 0.9979, 0.9993], ["Ga", 0.6598, 0.3307, 0.9937], ["Ga", 0.8387, 0.6675, 0.9983], ["Ga", 0.8334, 0.1656, 0.9996], ["N", 0.1716, 0.6692, 0.014], ["N", 0.3373, 0.9959, 0.0143], ["N", 0.1754, 0.164, 0.0136], ["N", 0.3329, 0.4938, 0.0139], ["N", 0.5072, 0.8346, 0.0147], ["N", 0.5109, 0.3431, 0.0157], ["N", 0.6751, 0.6694, 0.0138], ["N", 0.8392, 0.0011, 0.0142], ["N", 0.6666, 0.1706, 0.0122], ["N", 0.834, 0.4973, 0.0113], ["N", 0.0045, 0.8317, 0.0134], ["N", 0.0023, 0.3322, 0.0128], ["Ga", 0.1667, 0.6669, 0.0561], ["Ga", 0.3338, 0.9983, 0.0564], ["Ga", 0.1681, 0.1668, 0.0563], ["Ga", 0.3332, 0.4985, 0.0562], ["Ga", 0.5015, 0.8343, 0.0564], ["Ga", 0.5033, 0.3356, 0.0568], ["Ga", 0.6684, 0.6675, 0.056], ["Ga", 0.8334, 0.0, 0.0562], ["Ga", 0.6662, 0.1685, 0.055], ["Ga", 0.8322, 0.4986, 0.0544], ["Ga", 0.0003, 0.8321, 0.0561], ["Ga", 0.0, 0.3334, 0.0555], ["N", 0.0, 0.5, 0.07], ["N", 0.1667, 0.8333, 0.07], ["N", 0.0, 0.0, 0.07], ["N", 0.1667, 0.3333, 0.07], ["N", 0.3333, 0.6667, 0.07], ["N", 0.3333, 0.1667, 0.07], ["N", 0.5, 0.5, 0.07], ["N", 0.6667, 0.8333, 0.07], ["N", 0.5, 0.0, 0.07], ["N", 0.6667, 0.3333, 0.07], ["N", 0.8333, 0.6667, 0.07], ["N", 0.8333, 0.1667, 0.07], ["Ga", 0.0, 0.5, 0.1124], ["Ga", 0.1667, 0.8333, 0.1124], ["Ga", 0.0, 0.0, 0.1124], ["Ga", 0.1667, 0.3333, 0.1124], ["Ga", 0.3333, 0.6667, 0.1124], ["Ga", 0.3333, 0.1667, 0.1124], ["Ga", 0.5, 0.5, 0.1124], ["Ga", 0.6667, 0.8333, 0.1124], ["Ga", 0.5, 0.0, 0.1124], ["Ga", 0.6667, 0.3333, 0.1124], ["Ga", 0.8333, 0.6667, 0.1124], ["Ga", 0.8333, 0.1667, 0.1124], ["N", 0.1667, 0.6667, 0.1262], ["N", 0.3333, 1.0, 0.1262], ["N", 0.1667, 0.1667, 0.1262], ["N", 0.3333, 0.5, 0.1262], ["N", 0.5, 0.8333, 0.1262], ["N", 0.5, 0.3333, 0.1262], ["N", 0.6667, 0.6667, 0.1262], ["N", 0.8333, 1.0, 0.1262], ["N", 0.6667, 0.1667, 0.1262], ["N", 0.8333, 0.5, 0.1262], ["N", 0.0, 0.8333, 0.1262], ["N", 1.0, 0.3333, 0.1262], ["Ga", 0.1667, 0.6667, 0.1686], ["Ga", 0.3333, 1.0, 0.1686], ["Ga", 0.1667, 0.1667, 0.1686], ["Ga", 0.3333, 0.5, 0.1686], ["Ga", 0.5, 0.8333, 0.1686], ["Ga", 0.5, 0.3333, 0.1686], ["Ga", 0.6667, 0.6667, 0.1686], ["Ga", 0.8333, 1.0, 0.1686], ["Ga", 0.6667, 0.1667, 0.1686], ["Ga", 0.8333, 0.5, 0.1686], ["Ga", 0.0, 0.8333, 0.1686], ["Ga", 1.0, 0.3333, 0.1686], ["N", 0.0, 0.5, 0.1824], ["N", 0.1667, 0.8333, 0.1824], ["N", 0.0, 0.0, 0.1824], ["N", 0.1667, 0.3333, 0.1824], ["N", 0.3333, 0.6667, 0.1824], ["N", 0.3333, 0.1667, 0.1824], ["N", 0.5, 0.5, 0.1824], ["N", 0.6667, 0.8333, 0.1824], ["N", 0.5, 0.0, 0.1824], ["N", 0.6667, 0.3333, 0.1824], ["N", 0.8333, 0.6667, 0.1824], ["N", 0.8333, 0.1667, 0.1824], ["Ga", 0.0, 0.5, 0.2248], ["Ga", 0.1667, 0.8333, 0.2248], ["Ga", 0.0, 0.0, 0.2248], ["Ga", 0.1667, 0.3333, 0.2248], ["Ga", 0.3333, 0.6667, 0.2248], ["Ga", 0.3333, 0.1667, 0.2248], ["Ga", 0.5, 0.5, 0.2248], ["Ga", 0.6667, 0.8333, 0.2248], ["Ga", 0.5, 0.0, 0.2248], ["Ga", 0.6667, 0.3333, 0.2248], ["Ga", 0.8333, 0.6667, 0.2248], ["Ga", 0.8333, 0.1667, 0.2248], ["N", 0.1667, 0.6667, 0.2386], ["N", 0.3333, 1.0, 0.2386], ["N", 0.1667, 0.1667, 0.2386], ["N", 0.3333, 0.5, 0.2386], ["N", 0.5, 0.8333, 0.2386], ["N", 0.5, 0.3333, 0.2386], ["N", 0.6667, 0.6667, 0.2386], ["N", 0.8333, 1.0, 0.2386], ["N", 0.6667, 0.1667, 0.2386], ["N", 0.8333, 0.5, 0.2386], ["N", 0.0, 0.8333, 0.2386], ["N", 1.0, 0.3333, 0.2386], ["H", 0.3333, 1.0, 0.2607], ["H", 0.1667, 0.1667, 0.2607], ["H", 0.3333, 0.5, 0.2607], ["H", 0.5, 0.8333, 0.2607], ["H", 0.6667, 0.6667, 0.2607], ["H", 0.6667, 0.1667, 0.2607], ["H", 0.8333, 0.5, 0.2607], ["H", 0.0, 0.8333, 0.2607], ["H", 1.0, 0.3333, 0.2607], ["N", 0.5639, 0.6609, 0.6892], ["Zr", 0.939, 0.6018, 0.7283], ["Si", 0.9461, 0.2002, 0.8435], ["Si", 0.8452, 0.1111, 0.899], ["O", 0.9814, 0.1225, 0.9159], ["O", 0.9235, 0.2, 0.7664], ["O", 0.1881, 0.1124, 0.8728], ["O", 0.2868, 0.9529, 0.8929], ["Zr", 0.8889, 0.031, 0.668], ["Si", 0.0244, 0.8451, 0.9438], ["O", 0.7751, 0.9336, 0.7439], ["O", 0.8388, 0.2363, 0.8272], ["O", 0.3675, 0.0047, 0.7605], ["O", 0.0294, 0.995, 0.6477], ["O", 0.1256, 0.739, 0.7457], ["Zr", 0.6904, 0.3388, 0.9021], ["N", 0.0265, 0.5357, 0.9581], ["O", 0.6326, 0.0702, 0.7494], ["Zr", 0.0342, 0.4582, 0.8878], ["O", 0.6151, 0.2724, 0.796], ["Zr", 0.2156, 0.6816, 0.9403], ["N", 0.6231, 0.7009, 0.8539], ["Si", 0.145, 0.9542, 0.8826], ["O", 0.7313, 0.3961, 0.9522], ["O", 0.2318, 0.1361, 0.9306], ["O", 0.5434, 0.0042, 0.6428], ["Zr", 0.324, 0.4749, 0.671], ["O", 0.7559, 0.6353, 0.6481], ["O", 0.0291, 0.8736, 0.9084], ["O", 0.018, 0.4965, 0.645], ["O", 0.1777, 0.9751, 0.7972], ["O", 0.5575, 0.6704, 0.7535], ["O", 0.1575, 0.8091, 0.6433], ["Zr", 0.5808, 0.3939, 0.6807], ["O", 0.3668, 0.0312, 0.8331], ["Zr", 0.4032, 0.65, 0.8738], ["N", 0.1263, 0.3291, 0.6517], ["Zr", 0.1387, 0.9187, 0.753], ["Zr", 0.1781, 0.6686, 0.6727], ["O", 0.1666, 0.4142, 0.7629], ["Si", 0.6617, 0.9773, 0.9482], ["O", 0.3352, 0.8789, 0.6861], ["Zr", 0.767, 0.371, 0.8245], ["N", 0.3523, 0.6703, 0.6486], ["O", 0.9165, 0.3498, 0.6908], ["O", 0.4601, 0.1928, 0.9702], ["Si", 0.6667, 0.1495, 0.6588], ["N", 0.2253, 0.0387, 0.7132], ["Si", 0.107, 0.5729, 0.8241], ["N", 0.2427, 0.5613, 0.7012], ["N", 0.201, 0.7524, 0.8153], ["O", 0.0318, 0.0445, 0.7654], ["Si", 0.6037, 0.5404, 0.862], ["O", 0.9068, 0.7586, 0.7449], ["O", 0.6449, 0.2479, 0.8605], ["Si", 0.3454, 0.7313, 0.8085], ["Si", 0.8843, 0.5357, 0.9449], ["Si", 0.3497, 0.2143, 0.7208], ["N", 0.5064, 0.2264, 0.7097], ["Si", 0.8801, 0.0292, 0.77], ["O", 0.3248, 0.129, 0.6473], ["Zr", 0.1798, 0.2437, 0.7812], ["O", 0.4729, 0.8193, 0.7241], ["O", 0.5314, 0.5083, 0.9621], ["N", 0.2253, 0.6157, 0.8987], ["O", 0.5079, 0.9683, 0.9573], ["N", 0.6684, 0.8322, 0.9583], ["Si", 0.0929, 0.1398, 0.9407], ["Zr", 0.4116, 0.1589, 0.7914], ["Zr", 0.3531, 0.6042, 0.7381], ["N", 0.1805, 0.8566, 0.9551], ["O", 0.3184, 0.2651, 0.813], ["Zr", 0.5779, 0.8782, 0.7672], ["O", 0.9398, 0.1284, 0.7046], ["Zr", 0.6346, 0.6548, 0.9358], ["O", 0.469, 0.4432, 0.6473], ["O", 0.684, 0.4914, 0.8392], ["N", 0.9902, 0.4723, 0.7977], ["Zr", 0.2353, 0.2855, 0.8523], ["O", 0.3626, 0.3487, 0.7013], ["N", 0.5137, 0.8625, 0.8098], ["O", 0.8327, 0.8364, 0.6895], ["O", 0.9157, 0.4015, 0.7433], ["O", 0.6945, 0.9981, 0.9132], ["N", 0.8387, 0.056, 0.8639], ["Zr", 0.4601, 0.0219, 0.7203], ["O", 0.7276, 0.5404, 0.7122], ["Zr", 0.1946, 0.9736, 0.6692], ["N", 0.2695, 0.5788, 0.8293], ["Zr", 0.3684, 0.0651, 0.9382], ["O", 0.7777, 0.9539, 0.7971], ["Si", 0.2044, 0.8998, 0.8251], ["O", 0.4237, 0.4498, 0.8633], ["N", 0.6512, 0.2948, 0.6518], ["Zr", 0.6726, 0.8877, 0.84], ["O", 0.8488, 0.265, 0.9008], ["O", 0.7868, 0.1209, 0.9618], ["N", 0.651, 0.0702, 0.6918], ["O", 0.0977, 0.8685, 0.852], ["O", 0.0114, 0.9806, 0.959], ["Si", 0.7063, 0.7302, 0.666], ["Zr", 0.4838, 0.045, 0.8719], ["O", 0.8964, 0.5208, 0.9093], ["Zr", 0.8152, 0.1908, 0.7214], ["N", 0.6919, 0.858, 0.6479], ["Si", 0.0032, 0.3844, 0.7702], ["N", 0.8353, 0.1848, 0.6457], ["O", 0.9909, 0.5284, 0.8507], ["O", 0.1253, 0.268, 0.9612], ["O", 0.4958, 0.6481, 0.9092], ["N", 0.5299, 0.1507, 0.9102], ["O", 0.3458, 0.7071, 0.7725], ["N", 0.0777, 0.3226, 0.8653], ["N", 0.3285, 0.235, 0.757], ["O", 0.0545, 0.1888, 0.8194], ["Si", 0.9785, 0.3418, 0.6594], ["O", 0.6442, 0.5041, 0.8948], ["Zr", 0.72, 0.7192, 0.7266], ["Zr", 0.5096, 0.8291, 0.676], ["O", 0.3404, 0.6557, 0.9632], ["O", 0.5029, 0.8719, 0.8677], ["O", 0.0202, 0.6815, 0.6917], ["N", 0.8734, 0.6877, 0.9533]]}, "structure_after_r2scan": {"lattice_angstrom": [[9.567, 5.524, 0.0], [-9.567, 5.524, 0.0], [0.0, 0.0, 46.219]], "sites_fractional": [["Ga", 0.0, 0.5023, 0.6048], ["Ga", 0.1637, 0.829, 0.6044], ["Ga", 0.005, 0.9995, 0.6063], ["Ga", 0.1584, 0.3311, 0.6099], ["Ga", 0.3365, 0.6682, 0.6081], ["Ga", 0.3346, 0.1658, 0.6078], ["Ga", 0.4951, 0.4931, 0.608], ["Ga", 0.6664, 0.838, 0.6074], ["Ga", 0.4997, 0.9987, 0.6042], ["Ga", 0.6637, 0.3295, 0.6106], ["Ga", 0.8213, 0.663, 0.6093], ["Ga", 0.8321, 0.1681, 0.6047], ["N", 0.1686, 0.6654, 0.5922], ["N", 0.3312, 0.9984, 0.5927], ["N", 0.1685, 0.1694, 0.5942], ["N", 0.3288, 0.4955, 0.5946], ["N", 0.5003, 0.8327, 0.5921], ["N", 0.5008, 0.3307, 0.5939], ["N", 0.6589, 0.6652, 0.5938], ["N", 0.8379, 0.0018, 0.5932], ["N", 0.6658, 0.1688, 0.592], ["N", 0.8287, 0.5002, 0.5951], ["N", 0.9924, 0.8272, 0.5937], ["N", 0.999, 0.3347, 0.5921], ["Ga", 0.1678, 0.6663, 0.5504], ["Ga", 0.3334, 0.0005, 0.5505], ["Ga", 0.1675, 0.1682, 0.5515], ["Ga", 0.3325, 0.4991, 0.5519], ["Ga", 0.5, 0.8326, 0.5505], ["Ga", 0.5007, 0.3331, 0.5515], ["Ga", 0.6652, 0.6663, 0.5514], ["Ga", 0.8338, 1.0, 0.5508], ["Ga", 0.6668, 0.1681, 0.5505], ["Ga", 0.8315, 0.4998, 0.5518], ["Ga", 0.9978, 0.8319, 0.551], ["Ga", 0.0009, 0.3335, 0.5504], ["N", 0.0, 0.5, 0.537], ["N", 0.1667, 0.8333, 0.537], ["N", 0.0, 0.0, 0.537], ["N", 0.1667, 0.3333, 0.537], ["N", 0.3333, 0.6667, 0.537], ["N", 0.3333, 0.1667, 0.537], ["N", 0.5, 0.5, 0.537], ["N", 0.6667, 0.8333, 0.537], ["N", 0.5, 0.0, 0.537], ["N", 0.6667, 0.3333, 0.537], ["N", 0.8333, 0.6667, 0.537], ["N", 0.8333, 0.1667, 0.537], ["Ga", 0.0, 0.5, 0.4947], ["Ga", 0.1667, 0.8333, 0.4947], ["Ga", 0.0, 0.0, 0.4947], ["Ga", 0.1667, 0.3333, 0.4947], ["Ga", 0.3333, 0.6667, 0.4947], ["Ga", 0.3333, 0.1667, 0.4947], ["Ga", 0.5, 0.5, 0.4947], ["Ga", 0.6667, 0.8333, 0.4947], ["Ga", 0.5, 0.0, 0.4947], ["Ga", 0.6667, 0.3333, 0.4947], ["Ga", 0.8333, 0.6667, 0.4947], ["Ga", 0.8333, 0.1667, 0.4947], ["N", 0.1667, 0.6667, 0.4808], ["N", 0.3333, 1.0, 0.4808], ["N", 0.1667, 0.1667, 0.4808], ["N", 0.3333, 0.5, 0.4808], ["N", 0.5, 0.8333, 0.4808], ["N", 0.5, 0.3333, 0.4808], ["N", 0.6667, 0.6667, 0.4808], ["N", 0.8333, 1.0, 0.4808], ["N", 0.6667, 0.1667, 0.4808], ["N", 0.8333, 0.5, 0.4808], ["N", 0.0, 0.8333, 0.4808], ["N", 1.0, 0.3333, 0.4808], ["Ga", 0.1667, 0.6667, 0.4385], ["Ga", 0.3333, 1.0, 0.4385], ["Ga", 0.1667, 0.1667, 0.4385], ["Ga", 0.3333, 0.5, 0.4385], ["Ga", 0.5, 0.8333, 0.4385], ["Ga", 0.5, 0.3333, 0.4385], ["Ga", 0.6667, 0.6667, 0.4385], ["Ga", 0.8333, 1.0, 0.4385], ["Ga", 0.6667, 0.1667, 0.4385], ["Ga", 0.8333, 0.5, 0.4385], ["Ga", 0.0, 0.8333, 0.4385], ["Ga", 1.0, 0.3333, 0.4385], ["N", 0.0, 0.5, 0.4246], ["N", 0.1667, 0.8333, 0.4246], ["N", 0.0, 0.0, 0.4246], ["N", 0.1667, 0.3333, 0.4246], ["N", 0.3333, 0.6667, 0.4246], ["N", 0.3333, 0.1667, 0.4246], ["N", 0.5, 0.5, 0.4246], ["N", 0.6667, 0.8333, 0.4246], ["N", 0.5, 0.0, 0.4246], ["N", 0.6667, 0.3333, 0.4246], ["N", 0.8333, 0.6667, 0.4246], ["N", 0.8333, 0.1667, 0.4246], ["Ga", 0.0, 0.5, 0.3823], ["Ga", 0.1667, 0.8333, 0.3823], ["Ga", 0.0, 0.0, 0.3823], ["Ga", 0.1667, 0.3333, 0.3823], ["Ga", 0.3333, 0.6667, 0.3823], ["Ga", 0.3333, 0.1667, 0.3823], ["Ga", 0.5, 0.5, 0.3823], ["Ga", 0.6667, 0.8333, 0.3823], ["Ga", 0.5, 0.0, 0.3823], ["Ga", 0.6667, 0.3333, 0.3823], ["Ga", 0.8333, 0.6667, 0.3823], ["Ga", 0.8333, 0.1667, 0.3823], ["N", 0.1667, 0.6667, 0.3684], ["N", 0.3333, 1.0, 0.3684], ["N", 0.1667, 0.1667, 0.3684], ["N", 0.3333, 0.5, 0.3684], ["N", 0.5, 0.8333, 0.3684], ["N", 0.5, 0.3333, 0.3684], ["N", 0.6667, 0.6667, 0.3684], ["N", 0.8333, 1.0, 0.3684], ["N", 0.6667, 0.1667, 0.3684], ["N", 0.8333, 0.5, 0.3684], ["N", 0.0, 0.8333, 0.3684], ["N", 1.0, 0.3333, 0.3684], ["H", 0.3333, 1.0, 0.3464], ["H", 0.1667, 0.1667, 0.3464], ["H", 0.3333, 0.5, 0.3464], ["H", 0.5, 0.8333, 0.3464], ["H", 0.6667, 0.6667, 0.3464], ["H", 0.6667, 0.1667, 0.3464], ["H", 0.8333, 0.5, 0.3464], ["H", 0.0, 0.8333, 0.3464], ["H", 1.0, 0.3333, 0.3464], ["Ga", 0.0052, 0.5027, 0.9988], ["Ga", 0.17, 0.8363, 0.9989], ["Ga", 0.0019, 0.9999, 0.0022], ["Ga", 0.1648, 0.3277, 0.9994], ["Ga", 0.3385, 0.6667, 0.0025], ["Ga", 0.3486, 0.1729, 0.0035], ["Ga", 0.5025, 0.5021, 0.0011], ["Ga", 0.6696, 0.8327, 0.9991], ["Ga", 0.5018, 0.9987, 0.9992], ["Ga", 0.6613, 0.3338, 0.9947], ["Ga", 0.8365, 0.669, 0.9984], ["Ga", 0.8307, 0.1655, 0.9997], ["N", 0.1699, 0.6703, 0.014], ["N", 0.3355, 0.9965, 0.0143], ["N", 0.1734, 0.1647, 0.0138], ["N", 0.3311, 0.4943, 0.0139], ["N", 0.505, 0.8353, 0.0146], ["N", 0.5097, 0.3434, 0.0157], ["N", 0.6726, 0.6697, 0.0138], ["N", 0.8372, 0.0015, 0.0142], ["N", 0.6643, 0.171, 0.0125], ["N", 0.8333, 0.4998, 0.0118], ["N", 0.0024, 0.8331, 0.0135], ["N", 0.9998, 0.3329, 0.0129], ["Ga", 0.1665, 0.6673, 0.056], ["Ga", 0.3336, 0.9982, 0.0563], ["Ga", 0.1677, 0.1668, 0.0564], ["Ga", 0.3329, 0.4986, 0.0562], ["Ga", 0.5012, 0.8344, 0.0563], ["Ga", 0.5033, 0.3358, 0.0568], ["Ga", 0.6682, 0.6676, 0.0559], ["Ga", 0.833, 0.0, 0.0562], ["Ga", 0.6657, 0.1683, 0.0551], ["Ga", 0.8323, 0.4993, 0.0546], ["Ga", 0.0001, 0.8323, 0.0561], ["Ga", 0.9996, 0.3335, 0.0555], ["N", 0.0, 0.5, 0.07], ["N", 0.1667, 0.8333, 0.07], ["N", 0.0, 0.0, 0.07], ["N", 0.1667, 0.3333, 0.07], ["N", 0.3333, 0.6667, 0.07], ["N", 0.3333, 0.1667, 0.07], ["N", 0.5, 0.5, 0.07], ["N", 0.6667, 0.8333, 0.07], ["N", 0.5, 0.0, 0.07], ["N", 0.6667, 0.3333, 0.07], ["N", 0.8333, 0.6667, 0.07], ["N", 0.8333, 0.1667, 0.07], ["Ga", 0.0, 0.5, 0.1124], ["Ga", 0.1667, 0.8333, 0.1124], ["Ga", 0.0, 0.0, 0.1124], ["Ga", 0.1667, 0.3333, 0.1124], ["Ga", 0.3333, 0.6667, 0.1124], ["Ga", 0.3333, 0.1667, 0.1124], ["Ga", 0.5, 0.5, 0.1124], ["Ga", 0.6667, 0.8333, 0.1124], ["Ga", 0.5, 0.0, 0.1124], ["Ga", 0.6667, 0.3333, 0.1124], ["Ga", 0.8333, 0.6667, 0.1124], ["Ga", 0.8333, 0.1667, 0.1124], ["N", 0.1667, 0.6667, 0.1262], ["N", 0.3333, 1.0, 0.1262], ["N", 0.1667, 0.1667, 0.1262], ["N", 0.3333, 0.5, 0.1262], ["N", 0.5, 0.8333, 0.1262], ["N", 0.5, 0.3333, 0.1262], ["N", 0.6667, 0.6667, 0.1262], ["N", 0.8333, 1.0, 0.1262], ["N", 0.6667, 0.1667, 0.1262], ["N", 0.8333, 0.5, 0.1262], ["N", 0.0, 0.8333, 0.1262], ["N", 1.0, 0.3333, 0.1262], ["Ga", 0.1667, 0.6667, 0.1686], ["Ga", 0.3333, 1.0, 0.1686], ["Ga", 0.1667, 0.1667, 0.1686], ["Ga", 0.3333, 0.5, 0.1686], ["Ga", 0.5, 0.8333, 0.1686], ["Ga", 0.5, 0.3333, 0.1686], ["Ga", 0.6667, 0.6667, 0.1686], ["Ga", 0.8333, 1.0, 0.1686], ["Ga", 0.6667, 0.1667, 0.1686], ["Ga", 0.8333, 0.5, 0.1686], ["Ga", 0.0, 0.8333, 0.1686], ["Ga", 1.0, 0.3333, 0.1686], ["N", 0.0, 0.5, 0.1824], ["N", 0.1667, 0.8333, 0.1824], ["N", 0.0, 0.0, 0.1824], ["N", 0.1667, 0.3333, 0.1824], ["N", 0.3333, 0.6667, 0.1824], ["N", 0.3333, 0.1667, 0.1824], ["N", 0.5, 0.5, 0.1824], ["N", 0.6667, 0.8333, 0.1824], ["N", 0.5, 0.0, 0.1824], ["N", 0.6667, 0.3333, 0.1824], ["N", 0.8333, 0.6667, 0.1824], ["N", 0.8333, 0.1667, 0.1824], ["Ga", 0.0, 0.5, 0.2248], ["Ga", 0.1667, 0.8333, 0.2248], ["Ga", 0.0, 0.0, 0.2248], ["Ga", 0.1667, 0.3333, 0.2248], ["Ga", 0.3333, 0.6667, 0.2248], ["Ga", 0.3333, 0.1667, 0.2248], ["Ga", 0.5, 0.5, 0.2248], ["Ga", 0.6667, 0.8333, 0.2248], ["Ga", 0.5, 0.0, 0.2248], ["Ga", 0.6667, 0.3333, 0.2248], ["Ga", 0.8333, 0.6667, 0.2248], ["Ga", 0.8333, 0.1667, 0.2248], ["N", 0.1667, 0.6667, 0.2386], ["N", 0.3333, 1.0, 0.2386], ["N", 0.1667, 0.1667, 0.2386], ["N", 0.3333, 0.5, 0.2386], ["N", 0.5, 0.8333, 0.2386], ["N", 0.5, 0.3333, 0.2386], ["N", 0.6667, 0.6667, 0.2386], ["N", 0.8333, 1.0, 0.2386], ["N", 0.6667, 0.1667, 0.2386], ["N", 0.8333, 0.5, 0.2386], ["N", 0.0, 0.8333, 0.2386], ["N", 1.0, 0.3333, 0.2386], ["H", 0.3333, 1.0, 0.2607], ["H", 0.1667, 0.1667, 0.2607], ["H", 0.3333, 0.5, 0.2607], ["H", 0.5, 0.8333, 0.2607], ["H", 0.6667, 0.6667, 0.2607], ["H", 0.6667, 0.1667, 0.2607], ["H", 0.8333, 0.5, 0.2607], ["H", 0.0, 0.8333, 0.2607], ["H", 1.0, 0.3333, 0.2607], ["N", 0.5613, 0.6661, 0.6896], ["Zr", 0.9305, 0.6046, 0.7293], ["Si", 0.9357, 0.2047, 0.8436], ["Si", 0.8367, 0.1142, 0.8993], ["O", 0.9718, 0.1237, 0.9164], ["O", 0.9157, 0.2051, 0.7671], ["O", 0.1772, 0.1172, 0.8732], ["O", 0.2784, 0.9573, 0.8922], ["Zr", 0.8872, 0.0333, 0.6689], ["Si", 0.0174, 0.8459, 0.9438], ["O", 0.7652, 0.9366, 0.7451], ["O", 0.8272, 0.2403, 0.8277], ["O", 0.3599, 0.0128, 0.7599], ["O", 0.0274, 0.9999, 0.6479], ["O", 0.1158, 0.7431, 0.7465], ["Zr", 0.6814, 0.3407, 0.9021], ["N", 0.0213, 0.538, 0.9581], ["O", 0.6264, 0.0763, 0.7499], ["Zr", 0.0245, 0.4625, 0.8878], ["O", 0.6047, 0.2809, 0.7965], ["Zr", 0.2106, 0.6831, 0.9406], ["N", 0.614, 0.7056, 0.8553], ["Si", 0.1361, 0.9588, 0.8824], ["O", 0.7263, 0.3971, 0.9535], ["O", 0.2229, 0.1371, 0.9305], ["O", 0.5391, 0.0066, 0.6433], ["Zr", 0.3186, 0.4779, 0.6715], ["O", 0.7558, 0.6425, 0.6486], ["O", 0.0217, 0.8754, 0.9085], ["O", 0.0137, 0.4981, 0.6454], ["O", 0.1681, 0.9786, 0.7966], ["O", 0.5468, 0.6728, 0.7541], ["O", 0.1514, 0.8127, 0.6439], ["Zr", 0.5754, 0.3947, 0.6809], ["O", 0.3563, 0.0367, 0.8328], ["Zr", 0.393, 0.6538, 0.8739], ["N", 0.1238, 0.3326, 0.6519], ["Zr", 0.1261, 0.9229, 0.7527], ["Zr", 0.1714, 0.6721, 0.673], ["O", 0.1569, 0.4226, 0.7632], ["Si", 0.6546, 0.9762, 0.9483], ["O", 0.3278, 0.8829, 0.6869], ["Zr", 0.7585, 0.378, 0.8248], ["N", 0.3492, 0.6755, 0.649], ["O", 0.9163, 0.3514, 0.6913], ["O", 0.4488, 0.1907, 0.9698], ["Si", 0.6635, 0.1521, 0.6592], ["N", 0.2105, 0.0441, 0.7132], ["Si", 0.0973, 0.5786, 0.8243], ["N", 0.2408, 0.5678, 0.7011], ["N", 0.1923, 0.7583, 0.816], ["O", 0.0228, 0.0495, 0.766], ["Si", 0.5939, 0.5448, 0.8629], ["O", 0.8975, 0.7628, 0.7456], ["O", 0.6356, 0.2537, 0.8608], ["Si", 0.336, 0.7363, 0.809], ["Si", 0.8772, 0.5369, 0.9453], ["Si", 0.3386, 0.2182, 0.7209], ["N", 0.4946, 0.2287, 0.7097], ["Si", 0.8714, 0.0334, 0.7709], ["O", 0.3244, 0.1352, 0.6475], ["Zr", 0.1698, 0.2499, 0.781], ["O", 0.4663, 0.8244, 0.7244], ["O", 0.5254, 0.5086, 0.962], ["N", 0.2146, 0.6179, 0.8989], ["O", 0.5011, 0.9679, 0.9575], ["N", 0.6612, 0.8308, 0.9584], ["Si", 0.0842, 0.1399, 0.9407], ["Zr", 0.4021, 0.1649, 0.7913], ["Zr", 0.3436, 0.6093, 0.7391], ["N", 0.1735, 0.8582, 0.9553], ["O", 0.3061, 0.2674, 0.8127], ["Zr", 0.5689, 0.8827, 0.7677], ["O", 0.9324, 0.1274, 0.7057], ["Zr", 0.6224, 0.6534, 0.9352], ["O", 0.4667, 0.4483, 0.6478], ["O", 0.6765, 0.4977, 0.8403], ["N", 0.9791, 0.4779, 0.7981], ["Zr", 0.2252, 0.29, 0.8522], ["O", 0.353, 0.3536, 0.7018], ["N", 0.5058, 0.8646, 0.8105], ["O", 0.8286, 0.8396, 0.6904], ["O", 0.9048, 0.404, 0.7437], ["O", 0.6871, 0.9985, 0.9135], ["N", 0.8302, 0.0607, 0.8642], ["Zr", 0.4561, 0.0276, 0.7206], ["O", 0.7184, 0.5413, 0.7131], ["Zr", 0.1941, 0.9806, 0.6696], ["N", 0.2592, 0.5833, 0.8296], ["Zr", 0.3597, 0.0663, 0.9379], ["O", 0.7716, 0.9602, 0.7983], ["Si", 0.1941, 0.9056, 0.8249], ["O", 0.4147, 0.4539, 0.8637], ["N", 0.6493, 0.2981, 0.6522], ["Zr", 0.6646, 0.8913, 0.8406], ["O", 0.839, 0.2668, 0.9014], ["O", 0.7792, 0.1188, 0.9623], ["N", 0.6455, 0.075, 0.6924], ["O", 0.0863, 0.8751, 0.8516], ["O", 0.0043, 0.9807, 0.9593], ["Si", 0.7038, 0.7351, 0.6665], ["Zr", 0.4746, 0.0487, 0.8712], ["O", 0.8856, 0.5225, 0.9098], ["Zr", 0.8104, 0.1945, 0.7219], ["N", 0.6899, 0.8633, 0.6484], ["Si", 0.993, 0.3894, 0.7707], ["N", 0.8323, 0.1864, 0.6462], ["O", 0.9813, 0.5341, 0.851], ["O", 0.116, 0.2657, 0.9619], ["O", 0.4799, 0.6486, 0.91], ["N", 0.5219, 0.1522, 0.91], ["O", 0.3387, 0.7166, 0.7729], ["N", 0.0677, 0.3267, 0.8655], ["N", 0.3196, 0.2417, 0.7571], ["O", 0.0453, 0.1959, 0.8195], ["Si", 0.9754, 0.3437, 0.6597], ["O", 0.6329, 0.5084, 0.8957], ["Zr", 0.7102, 0.7205, 0.7273], ["Zr", 0.5048, 0.832, 0.6762], ["O", 0.3328, 0.653, 0.9634], ["O", 0.4933, 0.8749, 0.8682], ["O", 0.0126, 0.6777, 0.6926], ["N", 0.8678, 0.689, 0.954]]}, "definitions": "The barrier for holes is the channel's valence edge less the insulator's, and that for electrons is the insulator's conduction edge less the channel's. By our own rule, the glass's valence edge passes over one filled level for every 20 anions, which in oxides usually puts it 0.2 to 0.7 eV under the highest, and with nitrogen can put it further. Its conduction edge passes over up to as many empty levels that are spread over fewer than ten atoms.", "run_times": ["r²SCAN and HSE06 on the channel's crystal (4 atoms): 11 s on 16 vCPUs (Intel Xeon).", "melt, quench and vibrations of the glass with PET-MAD, 6 runs (110 atoms): 3,071 to 3,466 s each on 4 vCPUs (AMD EPYC).", "r²SCAN relaxation of the glass in the DFT code, 6 runs (110 atoms): 198 to 617 s each on 16 vCPUs (AMD EPYC, Intel Xeon).", "levels of the glass in the DFT code, once with HSE06 and twice with dielectric-dependent PBE0, 6 runs (110 atoms): 205 to 353 s each on 16 vCPUs (AMD EPYC, Intel Xeon).", "melt and quench of the insulator on the channel with PET-MAD, 10 runs (291 atoms): 1,126 to 1,804 s each on 16 vCPUs (AMD EPYC, Intel Xeon).", "r²SCAN relaxation of the stack in the DFT code, 10 runs (381 atoms): 379 to 1,571 s each on 16 vCPUs (Intel Xeon)."]}